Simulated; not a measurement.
{"formula": "Hf2Rh", "space_group": "I4/mmm", "property": "Bader charges", "method": {"name": "r²SCAN, with Bader's analysis of the density", "program": "our DFT code", "known_error": "In our tests on over 100 crystals, our DFT code's and VASP's mean charges of an element differed by 0.01 e in the median, and by about 0.3 e at most, in perchlorates, where our DFT code's match a calculation with all the electrons."}, "notes": ["A Bader charge is not an oxidation state: in a salt it's usually smaller, and in an alloy it also counts how the atoms share the space.", "Our own script averages the atoms' charges, and gives any maximum of the density on a bond between two like atoms of a non-metal or metalloid to those atoms.", "Electrons between the atoms, as in an electride, count as an atom's unless the density has a maximum there.", "The values leave out spin–orbit coupling."], "caution": "Some of these results are doubtful; see the notes after them.", "structure": {"cell": {"a": 3.246, "c": 10.58}, "sites": [["Hf", "4e", 0, 0, 0.3445], ["Rh", "2a", 0, 0, 0]], "relaxed_in": "r²SCAN", "starting_structure": "a calculated one from the Alexandria database"}, "values": {"mean_charges_e": {"Hf": null, "Rh": -1.62}, "mean_basin_volumes_Å3": {"Hf": 16.4, "Rh": 21.9}, "electrons_outside_the_atoms_per_formula_unit": null}, "ground_state": {"method": "r²SCAN", "program": "our DFT code", "energy_above_hull_meV_per_atom": 0, "magnetic_order": "none"}, "notes_on_the_results": {"notes": ["The density has maxima away from the nuclei, whose 0.24 electrons per formula unit belong to no atom.", "Some are so faint that a small change of the density could remove them. Hf has +0.93 e with them and about +0.81 without, so its charge is not settled."]}, "run_times": {"this_property": ["Our DFT code, r²SCAN single point with Bader charges (3 atoms, 4,000 k-points): 29 s on 4 vCPUs (AMD EPYC)."]}}